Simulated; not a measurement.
{"formula": "TaNb2V", "space_group": "P4/mmm", "property": "relaxed structure and formation energy", "method": {"name": "r²SCAN", "program": "dft", "known_error": "On magnetic metals in our tests, it missed measured formation enthalpies by 0.08 eV per atom and volumes by 2% on average. Its competing phases and elements may have used any of our builds. Put on one zero, their energies agreed within 0.13 meV per atom in nine of ten, but about one magnetic run in fifty ended in another state."}, "notes": ["A learned potential took the relaxation's first steps, and DFT finished it. No distortion of lower symmetry was looked for, except any that an order of spins or orbitals brings, so the crystal may be unstable against one.", "The values with spin–orbit coupling rest on a further run, with no atom moved and the spins started along c. All the others leave it out.", "The hull is built from a list of measured and predicted phases of these elements, in the same method. Most of those were relaxed by a learned potential and then loosely by DFT, which in a few left the potential's cell as it was.", "In our tests the cohesive energies of 22 transition metals missed by 0.4 eV per atom on average, and a compound carries its elements' errors in proportion.", "The states at the Fermi level are averaged over about 0.1 eV.", "The formation energy is relative to bcc Ta, bcc Nb and bcc V.", "Our list of phases has no other structure of this formula, so none was compared.", "r²SCAN can give a metal moments that are too large, or that the real one lacks, and can choose the wrong order."], "structure": {"cell": {"a": 3.273, "c": 6.424}, "sites": [["Ta", "1a", 0, 0, 0], ["Nb", "2h", 0.5, 0.5, 0.258], ["V", "1b", 0, 0, 0.5]], "relaxed_in": "r²SCAN", "before_relaxation": {"source": "a calculated one from the Alexandria database", "space_group": "P4/mmm", "cell": {"a": 3.244, "c": 6.516}, "sites": [["Ta", "1a", 0, 0, 0], ["Nb", "2h", 0.5, 0.5, 0.2621], ["V", "1b", 0, 0, 0.5]]}}, "values": {"formation_energy_eV_per_atom": 0.026, "energy_above_hull_meV_per_atom": 79, "cohesive_energy_eV_per_atom": 6.35, "band_gap_eV": 0.0, "states_at_fermi_level_per_eV_per_atom": 1.3, "unenhanced_sommerfeld_coefficient_mJ_per_K2_per_mol_of_atoms": 3.05, "density_g_per_cm3": 10.08, "volume_Å3_per_atom": 17.2, "magnetic_order": "antiferromagnetic", "kind_of_order_is_decided_in_this_method": true, "net_moment_μB_per_formula_unit": 0.0, "formation_energy_with_spin_orbit_eV_per_atom": 0.024, "band_gap_with_spin_orbit_eV": 0.0, "states_at_fermi_level_with_spin_orbit_per_eV_per_atom": 1.31, "dimensions_of_bonding": 3, "is_polar": false, "nearest_neighbours_Å": {"Nb–V": 2.79, "Ta–Nb": 2.85}, "neighbours": {"Ta": "8 Nb at 2.85 Å, 2 V at 3.21 Å and 4 Ta at 3.27 Å", "Nb": "4 V at 2.79 Å, 4 Ta at 2.85 Å and 6 Nb (1 at 3.11, 4 at 3.27 and 1 at 3.31 Å)", "V": "8 Nb at 2.79 Å, 2 Ta at 3.21 Å and 4 V at 3.27 Å"}, "lowest_mixture_of_other_formulas": [{"formula": "Ta3Nb13", "space_group": "Amm2", "share_of_atoms": 0.588, "formation_energy_eV_per_atom": -0.003, "structure_is_from": "Alexandria"}, {"formula": "TaV2", "space_group": "P6_3/mmc", "share_of_atoms": 0.375, "formation_energy_eV_per_atom": -0.136, "structure_is_by_analogy": true}, {"formula": "Ta2Nb3", "space_group": "C2/m", "share_of_atoms": 0.037, "formation_energy_eV_per_atom": -0.005, "structure_is_by_analogy": true}], "energy_above_that_mixture_meV_per_atom": 79}, "notes_on_the_results": {"notes": ["The TaV₂ in the mixture lies 15 meV per atom below a measured form, which is in space group Fd-3m (COD 1527465)."]}, "run_times": {"relaxation_and_ground_state": ["The learned potential PET-OMat, first guess at the structure, which DFT may not use (4 atoms): 10 s on 4 vCPUs (Intel Xeon).", "r²SCAN single point, 10 runs: from 5 s (4 atoms, 128 k-points, spin-polarised) to 29 s (8 atoms, 800 k-points, spin-polarised) on 4 vCPUs (AMD EPYC), summing to 2.0 min.", "r²SCAN relaxation (4 atoms, 512 k-points, spin-polarised, 5 steps): 14 s on 4 vCPUs (AMD EPYC).", "r²SCAN relaxation, 2 runs (spin-polarised): 13 s (8 atoms, 256 k-points, 5 steps) and 15 s (4 atoms, 3,072 k-points, 4 steps) on 16 vCPUs (AMD EPYC).", "r²SCAN single point with band energies (8 atoms, 800 k-points, bands at 153 k-points, spin-polarised): 18 s on 16 vCPUs (AMD EPYC).", "r²SCAN single point with density of states (8 atoms, 147 k-points, 1,176-point k-mesh for the density of states, spin-polarised): 10 s on 16 vCPUs (AMD EPYC).", "r²SCAN+SOC single point with density of states (8 atoms, 147 k-points, 1,176-point k-mesh for the density of states): 20 s on 16 vCPUs (AMD EPYC).", "Together these used 30 vCPU-minutes."]}}